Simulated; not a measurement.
{"formula": "Rb2SrNiF6", "space_group": "Fm-3m", "property": "magnetic ground state among collinear orders", "method": {"name": "r²SCAN+U (U = 2.4 eV on Ni)", "program": "dft", "known_error": "On oxides and halides with a U in our tests, it told rightly whether a magnet has a net moment or is an antiferromagnet in 158 of 184, missed measured ordered moments by 0.3 μB on average, and gave an order to 10 of 11 that really have none. Its competing phases and elements may have used any of our builds. Put on one zero, their energies agreed within 0.13 meV per atom in nine of ten, but about one magnetic run in fifty ended in another state."}, "notes": ["The moments are spins alone, and a site's is that within a sphere whose radius is about 0.4 of its atom's shortest bond.", "In our tests on five chlorides and bromides, the gap in r²SCAN with a U was up to 1.5 eV too narrow. We have tested no fluoride, whose gap may be several eV too narrow."], "caution": "Some of these results are doubtful; see the notes after them.", "values": {"magnetic_order": "antiferromagnetic", "kind_of_order_is_decided_in_this_method": false, "net_moment_μB_per_formula_unit": 0.0, "site_moments_μB": {"Ni": [1.76, -1.76]}, "list_of_orders": [{"order": "the ground state's order (spins opposed in half of the Ni–Ni pairs at 6.19 Å)", "energy_meV_per_magnetic_atom": -0.4}, {"order": "parallel spins", "energy_meV_per_magnetic_atom": 0}, {"order": "spins opposed in 2/3 of the Ni–Ni pairs at 6.19 Å", "energy_meV_per_magnetic_atom": 0.0}, {"order": "no moments", "energy_meV_per_magnetic_atom": 3137}]}, "structure": {"cell": {"a": 8.747}, "sites": [["Rb", "8c", 0.25, 0.25, 0.25], ["Sr", "4a", 0, 0, 0], ["Ni", "4b", 0.5, 0.5, 0.5], ["F", "24e", 0.2699, 0, 0]], "relaxed_in": "r²SCAN+U (U = 2.4 eV on Ni)", "starting_structure": "a calculated one from the Alexandria database"}, "ground_state": {"method": "r²SCAN+U", "program": "dft", "energy_above_hull_meV_per_atom": 39}, "notes_on_the_results": {"notes": ["By their coarse meshes of k-points, the list's energies can be several meV off.", "The lowest orders that were compared lie within 1 meV per magnetic atom of each other, so in this method the crystal would order only below about 10 K, if at all, unless other pairs of spins couple more strongly.", "The magnetic order is undecided, since the lowest states are too close to rank with confidence. One of them has a net moment of 2.0 μB per formula unit, and the values are for another. Spins are opposed in half of the Ni–Ni pairs at 6.19 Å and in all at 8.75 Å. The spins form alternating (111) layers, 5.1 Å apart. With its spins parallel, the net moment is 2.00 μB per formula unit, which counts the spin outside the spheres too.", "This is the lowest state found from four collinear starts. The list's distances and energies, per Ni, are from rougher runs with fewer k-points, on the structure relaxed from parallel spins. With the full k-points, and relaxed only where that promised a gain, this state lies 0.4 meV per Ni below parallel spins. Relaxing this order promised next to no gain, so its structure is the one to which the parallel start relaxed. The gap depends on the order: in r²SCAN+U and on the same k-points, another state, with a net moment of 2.0 μB per formula unit, has a gap that is 0.10 eV narrower. In the list, the state at +3137 is a metal."]}}